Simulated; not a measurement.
{"series": "Core levels after adsorption of NHx on bare Cu(100)", "what_changes": "the number of H", "about": "These values are gathered from the members' own records, and the series may have further members that aren't given here. A pair of members is compared in the methods that have both. The methods disagree on it if two put it in opposite orders, each by more than any stated margin, and it's otherwise too close to tell if one is within that margin. Signs are counted likewise. A percentage is null where the mean size is within the margin. Agreement between methods doesn't show that they're right.", "quantities": [{"quantity": "N 1s binding energy from the Fermi level, in eV", "methods_and_checks": ["Plane-wave PAW DFT in VASP 6.6.1, as the difference of total energies with and without a core hole, corrected on a surface for the hole's periodic images. Each functional takes the same structure, which r²SCAN+rVV10 in our DFT code relaxed, mostly from a learned potential's proposal. Each element's binding energies are tied to one measured line, so the functionals' agreement on their size shows little, and it's their changes between members that test them. The runs have a frozen core, and on our test molecules r²SCAN's 2p shifts of Al, Si, P and S were on average 6 to 7% larger than all-electron PySCF's, by up to 0.6 eV, and some metals' were off by as large a share or more. A small shift whose initial- and final-state parts nearly cancel can be off by a larger one. A member with unlike atoms of an element gives the sort that its note names. Unless the quantity names an element, that atom can be of another element from one member to the next, as the one that binds comes first. Outside metals each face has its own zero, its vacuum level, so a change of binding energy between faces includes that of their potentials, and spectra wouldn't show it as it stands. Members can differ in their site and coverage, and their own records have the known errors."], "members": [{"member": "N", "note": "1s of N, bonded to 5 Cu of the surface", "r²SCAN": 396.31, "RPBE": 396.47, "PBEsol": 396.72}, {"member": "NH2", "note": "1s of N in NH2, bonded to 2 H, and to 2 Cu of the surface", "r²SCAN": 397.55, "RPBE": 397.61, "PBEsol": 397.67}, {"member": "NH3", "note": "1s of N in NH3, bonded to 3 H, and to Cu of the surface", "r²SCAN": 400.22, "RPBE": 400.15, "PBEsol": 400.11}], "agreement": {"margin": 0.1, "all methods": {"on_each_member's_sign": {"agree": 3, "disagree": 0}, "on_each_pair's_order": {"agree": 3, "disagree": 0}}, "RPBE against r²SCAN": {"on_each_member's_sign": {"agree": 3, "disagree": 0}, "on_each_pair's_order": {"agree": 3, "disagree": 0}, "mean_difference": 0.05, "mean_absolute_difference_as_percent_of_the_mean_size": 0.0, "mean_absolute_difference_in_changes_between_members_as_percent_of_their_mean_size": 5.9}, "PBEsol against r²SCAN": {"on_each_member's_sign": {"agree": 3, "disagree": 0}, "on_each_pair's_order": {"agree": 3, "disagree": 0}, "mean_difference": 0.14, "mean_absolute_difference_as_percent_of_the_mean_size": 0.1, "mean_absolute_difference_in_changes_between_members_as_percent_of_their_mean_size": 13.3}}}, {"quantity": "shift from the substrate's own line, of a surface atom that the species has changed, in eV", "methods_and_checks": ["Plane-wave PAW DFT in VASP 6.6.1, as the difference of total energies with and without a core hole, corrected on a surface for the hole's periodic images. Each functional takes the same structure, which r²SCAN+rVV10 in our DFT code relaxed, mostly from a learned potential's proposal. Each element's binding energies are tied to one measured line, so the functionals' agreement on their size shows little, and it's their changes between members that test them. The runs have a frozen core, and on our test molecules r²SCAN's 2p shifts of Al, Si, P and S were on average 6 to 7% larger than all-electron PySCF's, by up to 0.6 eV, and some metals' were off by as large a share or more. A small shift whose initial- and final-state parts nearly cancel can be off by a larger one. A member with unlike atoms of an element gives the sort that its note names. Unless the quantity names an element, that atom can be of another element from one member to the next, as the one that binds comes first. Outside metals each face has its own zero, its vacuum level, so a change of binding energy between faces includes that of their potentials, and spectra wouldn't show it as it stands. Members can differ in their site and coverage, and their own records have the known errors."], "members": [{"member": "N", "note": "2p3/2 of surface Cu bonded to 8 Cu, and to N of the species", "r²SCAN": -0.24, "RPBE": -0.22, "PBEsol": -0.21}, {"member": "NH2", "note": "2p3/2 of surface Cu bonded to 8 Cu, and to N of the species", "r²SCAN": -0.43, "RPBE": -0.41, "PBEsol": -0.4}, {"member": "NH3", "note": "2p3/2 of surface Cu bonded to 8 Cu, and to N of the species", "r²SCAN": -0.39, "RPBE": -0.39, "PBEsol": -0.38}], "agreement": {"margin": 0.1, "all methods": {"on_each_member's_sign": {"agree": 3, "disagree": 0}, "on_each_pair's_order": {"agree": 2, "disagree": 0, "too_close_to_tell": 1}}, "RPBE against r²SCAN": {"on_each_member's_sign": {"agree": 3, "disagree": 0}, "on_each_pair's_order": {"agree": 2, "disagree": 0, "too_close_to_tell": 1}, "mean_difference": 0.0133, "mean_absolute_difference_as_percent_of_the_mean_size": 3.8, "mean_absolute_difference_in_changes_between_members_as_percent_of_their_mean_size": 10.5}, "PBEsol against r²SCAN": {"on_each_member's_sign": {"agree": 3, "disagree": 0}, "on_each_pair's_order": {"agree": 2, "disagree": 0, "too_close_to_tell": 1}, "mean_difference": 0.0233, "mean_absolute_difference_as_percent_of_the_mean_size": 6.6, "mean_absolute_difference_in_changes_between_members_as_percent_of_their_mean_size": 10.5}}}]}